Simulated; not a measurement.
{"formula": "MnIrO4", "space_group": "Pnc2", "property": "relaxed structure and formation energy", "method": {"name": "r²SCAN+U (U = 1.7 eV on Mn)", "program": "Our DFT code, and our DFT code for spin–orbit coupling, in r²SCAN's locally collinear form", "known_error": "On oxides and halides with a U in our tests, it missed measured formation enthalpies by 0.03 eV per atom and volumes by 1% on average. Its competing phases and elements may have used any of our builds. Put on one zero, their energies agreed within 0.13 meV per atom in nine of ten, but about one magnetic run in fifty ended in another state."}, "notes": ["A learned potential took the relaxation's first steps, and DFT finished it. No distortion of lower symmetry was looked for, except any that an order of spins or orbitals brings, so the crystal may be unstable against one.", "The values with spin–orbit coupling rest on a further run, with no atom moved and the spins started along c. All the others leave it out. In our tests on six compounds, our DFT code and VASP differed by 0.01 eV per atom on average in the coupling's effect on the formation energy.", "The hull is built from a list of measured and predicted phases of these elements, in the same method. Most of those were relaxed by a learned potential and then loosely by DFT, which in a few left the potential's cell as it was.", "The energies of the metals with a U, and of O₂, F₂ and Cl₂, each have a shift that is fitted to measured formation enthalpies.", "The states at the Fermi level are averaged over about 0.1 eV.", "A label such as O1 counts that element's sites, in the structure's order.", "The formation energy is relative to Mn's fitted energy, fcc Ir and O₂'s fitted energy.", "The magnetic orders were compared without spin–orbit coupling, which is strong on Ir, and can change which is lowest.", "r²SCAN+U can choose the wrong magnetic order, or give one to a crystal that really has none."], "caution": "Some of these results are doubtful; see the notes after them.", "values": {"formation_energy_eV_per_atom": -1.382, "energy_above_hull_meV_per_atom": 59, "band_gap_eV": 0.0, "states_at_fermi_level_per_eV_per_atom": 0.19, "unenhanced_sommerfeld_coefficient_mJ_per_K2_per_mol_of_atoms": 0.46, "density_g_per_cm3": 8.63, "volume_Å3_per_atom": 9.98, "magnetic_order": "ferrimagnetic", "kind_of_order_is_decided_in_this_method": true, "net_moment_μB_per_formula_unit": 2.05, "formation_energy_with_spin_orbit_eV_per_atom": -1.397, "band_gap_with_spin_orbit_eV": 0.0, "states_at_fermi_level_with_spin_orbit_per_eV_per_atom": 0.34, "dimensions_of_bonding": 3, "is_polar": true, "nearest_neighbours_Å": {"Mn–O": 1.92, "Ir–O": 1.97}, "neighbours": {"Mn": "6 O (2 at 1.92, 2 at 1.93 and 2 at 1.95 Å) [MnO₆ octahedron, angles 82 to 97°]", "Ir": "6 O (4 at 1.97 and 2 at 1.98 Å) [IrO₆ octahedron, angles 80 to 98°]", "O1": "2 Mn at 1.93 and 1.95 Å and 1 Ir at 1.98 Å", "O2": "1 Mn at 1.92 Å and 2 Ir at 1.97 Å"}, "shortest_distances_of_other_pairs_Å": {"Mn–Ir": 2.97, "Mn–Mn": 3.51, "Ir–Ir": 3.51}, "lowest_mixture_of_other_formulas": [{"formula": "IrO2", "space_group": "P4_2/mnm", "share_of_atoms": 0.5, "formation_energy_eV_per_atom": -1.048, "structure_is_from": "the Materials Project"}, {"formula": "MnO2", "space_group": "P4_2/mnm", "share_of_atoms": 0.5, "formation_energy_eV_per_atom": -1.836, "structure_is_from": "the Materials Project"}], "energy_above_that_mixture_meV_per_atom": 59}, "structure": {"cell": {"a": 4.999, "b": 4.339, "c": 5.522}, "sites": [["Mn", "2a", 0, 0, 0], ["Ir", "2b", 0.5, 0, 0.2895], ["O", "4c", 0.1656, 0.242, 0.2578], ["O", "4c", 0.3229, 0.7359, 0.5312]], "relaxed_in": "r²SCAN+U (U = 1.7 eV on Mn)", "before_relaxation": {"source": "a calculated one from the Alexandria database", "space_group": "Pnc2", "cell": {"a": 5.282, "b": 4.427, "c": 5.578}, "sites": [["Mn", "2a", 0, 0, 0], ["Ir", "2b", 0.5, 0, 0.2945], ["O", "4c", 0.1746, 0.2271, 0.266], ["O", "4c", 0.3451, 0.7468, 0.5406]]}}, "notes_on_the_results": {"notes": ["Through its 6 O, Mn shares edges with 2 Ir, and corners with 4 Mn (Mn–O–Mn 129°) and 4 Ir. Through its 6 O, Ir shares edges with 2 Mn, and corners with 4 Mn and 4 Ir (Ir–O–Ir 126°).", "Another structure of this formula, one built by analogy with a form of CrIrO₄, in space group Cmmm, lies 48 meV per atom below the crystal. That structure has a formation energy of −1.430 eV per atom and 10.2 Å³ per atom, and is listed with 6 atoms in its primitive cell. On its own mesh of k-points, that structure's gap is zero in r²SCAN+U (a full calculation may find another magnetic order, and a gap that differs by about 1 eV).", "Occupations of the d shells' natural orbitals, out of 1 for each spin, with U = 1.7 eV on Mn: Mn, majority 0.99 × 3, 0.62, 0.54 and minority 0.27, 0.26, 0.12, 0.10 × 2.", "The electrons with a U may settle in several states, and this is the lowest that a search found in this cell.", "It has no gap, as the valence and conduction bands overlap, by at least 0.34 eV.", "With spin–orbit coupling it has no gap, as the valence and conduction bands, of both spins together, overlap by at least 0.22 eV. Without it there is none, as they overlap by at least 0.29 eV. The two overlaps come from different k-points, so a change in them needn't all be the coupling's.", "The crystal comes out as a metal with its U, which suits insulators: a U favours moments, and an order of charges or orbitals that would open a gap can be missed.", "That build's U acts on slightly different orbitals, and its runs started from the ground state's moments, but not from its filling of the orbitals. Of the runs with and without the coupling, our DFT code warned, as it usually does for a metal with a U, that a state with another order of spins, orbitals or charges may be lower and have a gap.", "With spin–orbit coupling, Ir's spin density can point many ways within each atom, and r²SCAN has no unique form for that. The run with it takes the locally collinear form, which follows the spin's direction at each point. The gap and Ir's spin can depend strongly on that choice, and on the code. The projected form, which is our DFT code's default and takes only the spin along one axis, tends to give narrower gaps, and the multicollinear form wider ones. None is known to be the most accurate. We haven't tested this form's energies or densities of states against another code."]}, "run_times": {"relaxation_and_ground_state": ["The learned potential PET-OMat, first guess at the structure, which DFT may not use (12 atoms): 7 s on 4 vCPUs (Intel Xeon).", "Our DFT code, r²SCAN+U single point, 16 runs (12 atoms): from 14 s (160 k-points, light settings) to 37 s (160 k-points, spin-polarised, light settings) on 4 vCPUs (Intel Xeon), summing to 6.3 min.", "Our DFT code, r²SCAN+U single point, 17 runs (spin-polarised): from 8 s (24 atoms, 80 k-points, light settings) to 2.1 min (24 atoms, 432 k-points) on 16 vCPUs, summing to 11 min.", "Our DFT code, r²SCAN+U search for the lowest filling of the orbitals, 2 runs (12 atoms, 24 k-points, spin-polarised, light settings): 22 to 28 s each on 4 vCPUs (Intel Xeon).", "Our DFT code, r²SCAN+U relaxation, 8 runs (spin-polarised): from 34 s (24 atoms, 168 k-points, 3 steps) to 3.2 min (24 atoms, 432 k-points, 2 steps) on 16 vCPUs, summing to 13 min.", "Our DFT code, r²SCAN+U single point, 3 runs (spin-polarised, light settings): from 29 s (24 atoms, 80 k-points) to 2.3 min (48 atoms, 40 k-points) on 16 vCPUs (Intel Xeon), summing to 4.8 min.", "Our DFT code, r²SCAN+U single point with band energies, 5 runs (12 atoms, 864 k-points, spin-polarised): from 24 s (bands at 11 k-points) to 66 s (bands at 489 k-points) on 16 vCPUs (Intel Xeon), summing to 3.5 min.", "Our DFT code, r²SCAN+U single point with band energies (12 atoms, 192 k-points, bands at 21 k-points, with the density of states on a finer mesh, spin-polarised): 8.8 min on 4 vCPUs (Intel Xeon).", "Our DFT code, r²SCAN+U+SOC single point with band energies (12 atoms, 192 k-points, bands at 21 k-points, with a search for the band edges over many further k-points, with the density of states on a finer mesh): 23 min on 4 vCPUs (Intel Xeon).", "Together these used 11 vCPU-hours."]}}